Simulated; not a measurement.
{"formula": "IrSe2", "space_group": "C2/m", "property": "orbital make-up of the electronic states", "method": {"name": "r²SCAN, with Löwdin's projections of the states", "program": "our DFT code", "known_error": "In our tests on 61 crystals, our DFT code and VASP agreed within 0.05 eV on a centre and 1 point on a share nine times in ten, but another choice of orbitals often changes a share by 10 to 60% of itself, and typically moves a centre by 0.1 eV, or by 0.3 for an early metal's d and 0.7 for a metal's p."}, "notes": ["Our DFT code projects the states on free atoms' orbitals, made orthogonal by Löwdin's method, and our own script averages over energy, so counts and shares are approximate.", "A shell's centre is the mean energy of the middle 80% of its filled states, over all its element's atoms, and its marks are the means around their 10% and 90% points. Its count includes its share of the bonds, so a formally empty shell has one too.", "Energies are from the Fermi level, and states are counted down to −12 eV, or −17 for Se 4p. A shell may have gaps between its marks, so its centre is a mean and needn't be a level. Weight in a distant band can pull a mark far out, and the centre too.", "Densities of states are of both spins, and are converged to about 5%, except beside narrow peaks and in dips. Those at the Fermi level are averaged over about 0.1 eV, so beside a steep edge they take in its tail.", "The rest of the states lies in shells that aren't named, such as most elements' outer s, or in no orbital, as between the atoms. Most metals' empty p shells aren't projected on, so their neighbours' counts and shares take in part of that weight.", "These states are calculated without spin–orbit coupling, which would split Ir 5d and Se 4p."], "structure": {"cell": {"a": 18.621, "b": 3.754, "c": 5.025, "beta": 89.98}, "sites": [["Ir", "2a", 0, 0, 0], ["Ir", "4i", 0.3406, 0, 0.4928], ["Se", "4i", 0.1219, 0, 0.7939], ["Se", "4i", 0.2189, 0, 0.2625], ["Se", "4i", 0.4571, 0, 0.7142]], "relaxed_in": "r²SCAN", "starting_structure": "a calculated one from the Alexandria database"}, "values": {"filled_shells": {"Ir 5d": {"electrons_per_atom": 7.7, "centre_eV": -3.41, "lower_mark_eV": -6.2, "upper_mark_eV": -1.4}, "Se 4p": {"electrons_per_atom": 4.2, "centre_eV": -4.48, "lower_mark_eV": -7.1, "upper_mark_eV": -1.4}}, "states_at_the_fermi_level_per_eV_per_atom": 0.22, "mean_states_per_eV_per_atom_in_ranges_from_the_fermi_level": {"−1.5 to 0 eV": 0.42, "−0.3 to 0 eV": 0.22, "0 to 0.3 eV": 0.28, "0 to 1.5 eV": 0.4}, "shares_at_the_fermi_level_percent": {"Se 4p": 52, "Ir 5d": 37, "the rest": 11}, "states_at_the_fermi_level_per_eV_per_atom_of_its_element": {"Ir 5d": 0.25, "Se 4p": 0.18}}, "ground_state": {"method": "r²SCAN", "program": "our DFT code", "energy_above_hull_meV_per_atom": 25, "magnetic_order": "none"}, "notes_on_the_results": {"notes": ["Within 1.5 eV of the Fermi level the density of states, per eV and atom and averaged over about 0.1 eV, is highest (0.84) at −0.85 eV. Within 1.5 eV of the Fermi level it is lowest (0.13) at −0.55 eV.", "The remaining notes are on the crystal's structure and ground state.", "The crystal lies 25 meV per atom above another structure of this formula, a measured one (COD 9009096) in space group Pnma."]}, "run_times": {"this_property": ["Our DFT code, r²SCAN single point with density of states (9 atoms, 700 k-points, 4,212-point k-mesh for the density of states): 1.7 min on 16 vCPUs (Intel Xeon)."]}}